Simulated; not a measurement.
{"formula": "CsRb2HgH5", "space_group": "I4/mcm", "property": "refractive index and optical absorption", "method": {"name": "r²SCAN by independent particles, moved to HSE06's gap, without excitons, local fields, phonons or spin–orbit coupling", "program": "dft", "known_error": "In our tests on 54 crystals with direct gaps over 1.2 eV, it missed the refractive index measured below the gap by 3% on average, while Abbe numbers were about a quarter too high, and absorption near the edge was often only half the measured."}, "notes": ["If p, d or f levels of Hg form a band edge, spin–orbit coupling mixes them, which can brighten a weak or forbidden transition, though not one that parity forbids, and can shrink the spread between polarisations.", "The onsets share the error of HSE06's gap. In our tests on 150 semiconductors to which it gave 1 to 4 eV, HSE06 missed the measured gap by 0.3 eV on average, and was up to about 1 eV too narrow in ionic ones.", "The remaining notes are on the crystal's structure and ground state.", "The gap in r²SCAN is typically 20 to 30% too narrow, by our tests."], "caution": "Some of these results are doubtful; see the notes after them.", "structure": {"cell": {"a": 8.109, "c": 12.242}, "sites": [["Cs", "4a", 0, 0, 0.25], ["Rb", "8h", 0.1803, 0.6803, 0], ["Hg", "4b", 0, 0.5, 0.25], ["H", "4c", 0, 0, 0], ["H", "16l", 0.1249, 0.6249, 0.3395]], "relaxed_in": "r²SCAN", "starting_structure": "a calculated one from the Alexandria database"}, "values": {"refractive_index_at_long_wavelengths": 1.77, "electronic_permittivity": 3.15, "refractive_index_at_589_nm": 1.83, "refractive_index_at_589_nm_by_polarisation": {"across c": 1.82, "along c": 1.85}, "birefringence_at_long_wavelengths": 0.031, "birefringence_at_589_nm": 0.034, "abbe_number": 20, "onset_of_direct_absorption_at_1_per_μm_eV": 3.95, "onset_above_band_gap_eV": 0.11, "onset_of_direct_absorption_at_10_per_μm_eV": 4.81, "direct_absorption_at_589_nm_per_μm": 0, "efficiency_of_an_ideal_solar_cell_0.5_μm_thick_by_direct_absorption_percent": 0.0}, "ground_state": {"method": "r²SCAN", "program": "dft", "energy_above_hull_meV_per_atom": 0, "magnetic_order": "none"}, "notes_on_the_results": {"notes": ["Every transition is moved up by 0.58 eV, which makes the least direct gap 3.92 eV, as in HSE06. The band gap in HSE06 is 3.84 eV, and without phonons nothing is absorbed between the two.", "The transition across r²SCAN's least direct gap, at Γ, is weak: its Kane energy 2|p|²/m is 0.85 eV, as a mean over polarisations (1.3 across c and 0.00 along c). That is summed over the 3 transitions within about 0.03 eV of the lowest. The first transition at that point whose mean Kane energy is 1 eV or more lies 0.85 eV higher.", "Some polarisation reaches 1 per μm at 3.93 eV, and at 4.74 eV all of them do, a spread of 0.81 eV. By axis, it is first reached at 3.93 eV across c and 4.74 eV along c.", "Up to 11 eV, the mean ε₂, smoothed by 0.1 eV, has a peak of 4.7 at 5.5 eV.", "Spin–orbit coupling, which is left out, narrows the least direct gap by 0.08 eV, and may move the onsets by as much."]}, "run_times": {"this_property": ["HSE06 single point with band energies (18 atoms, 16 k-points, bands at 2 k-points): 8 s on 16 vCPUs (AMD EPYC).", "r²SCAN single point with independent-particle optics (18 atoms, 75 k-points, 128 bands, k·p interpolation between the k-points): 91 s on 4 vCPUs (Intel Xeon).", "r²SCAN single point with independent-particle optics (18 atoms, 75 k-points, 1 k-point for the optics, 35 empty bands): 28 s on 4 vCPUs (Intel Xeon).", "Together these used 10 vCPU-minutes."]}}